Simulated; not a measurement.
{"material": "amorphous As₁₆P₅Se₇₉", "nominal_atomic_percent": {"As": 16.0, "P": 5.0, "Se": 79.0}, "how_its_cells_were_made": "A learned potential (a NEP) cooled 6 melts of about 100 atoms (starting temperature 1200 K) at 0.7 K/ps, under 0.3 GPa, and another, PET-MAD, annealed them. VASP, in r²SCAN+rVV10 without spin, then relaxed each glass's atoms and volume at 0 K. The melts were cooled under a load, which was chosen to bring six trial glasses near their measured densities. So fast a quench leaves more disorder than a real glass has, and the composition may really crystallise or unmix.", "cells": 6, "density": {"method": "The volume that VASP's r²SCAN+rVV10 gave after the learned potential's quench.", "known_error": "It was about 4% under the measured density in 32 chalcogenide glasses and films.", "g_per_cm3": 4.22}, "thermal_conductivity": {"method": "Calculated by the harmonic theory of Allen and Feldman, in r²SCAN+rVV10 without spin, by our plane-wave PAW DFT code. That relaxed each cell's atoms again at its volume, to 0.003 eV/Å, and found its force constants by perturbation theory, at 300 eV and Γ. They were interpolated to 4×4×4 wavevectors, with the long-ranged forces of the Born charges. Those forces are left out in cells 2 and 6, where the filled and empty levels at that k-point, which may be a defect's, lie within 0.5 eV, and the levels there are smeared by 0.05 eV. A mode's diffusivity sums its couplings to the others by the heat flux, and we gave that sum's delta function a Gaussian's standard deviation of 0.35 to 0.38 meV, which is four spacings of the lower half of the modes. The modes have Bose–Einstein statistics, and the structure is frozen at every temperature. Anharmonicity, the long free paths of sound waves, any electrons' heat and a film's interfaces are left out.", "known_error": "It usually reads low, and it failed its check on changes. For about 35 chalcogenide glasses and films at room temperature, it gave a median of about 0.75 of the measured value, and 0.6 to 1.15 for eight in ten. Most bulk selenides read about 0.7, as did Ge₂Sb₂Te₅, the best-measured film, while one laboratory's films and two Te-rich glasses mostly read high. It followed the changes among bulk Ge–Ga–Se glasses, but among like tellurides it did worse than assuming none. Other temperatures are unchecked, and many such glasses soften or crystallise below 600 K.", "numerical_tests": "In tests on about ten chalcogenide cells, another k-point moved the value at 300 K by up to 4%, and the recommended 500 eV by about 1% at most. Leaving out the Born charges' forces lowered it by 2 to 6%. VASP's force constants, with our own sum, gave 7% more in one cell. Twice the atoms moved GeSe₂'s by −1 ± 3%.", "cautions": ["Some of these results are doubtful; see the notes after them."], "at_300_k_w_per_m_k": 0.135, "its_standard_error_over_the_cells": 0.002, "by_cell_at_300_k_w_per_m_k": {"1": 0.132, "2": 0.142, "3": 0.138, "4": 0.135, "5": 0.137, "6": 0.127}, "thermal_diffusivity_at_300_k_mm2_per_s": 0.103, "by_temperature_w_per_m_k": {"100 K": 0.125, "150 K": 0.131, "200 K": 0.133, "250 K": 0.134, "300 K": 0.135, "400 K": 0.136, "500 K": 0.136, "600 K": 0.136}, "notes_on_the_results": {"cautions": ["In cells 3 and 5, some interpolated modes away from Γ are imaginary, and are left out."]}}, "minimum_thermal_conductivity": {"method": "Cahill and Pohl's formula, for comparison, with the speeds of sound from Voigt's averages of VASP's r²SCAN+rVV10 elastic constants. For those a learned potential proposed how the ions follow a strain.", "known_error": "It reads high. For about 35 chalcogenides, the value at 300 K was a median 1.3 times the measured one, and 1.1 to 2.1 for eight in ten. Such cells' Young's moduli average about 14% under the measured ones, so the speeds are probably a little low.", "longitudinal_and_transverse_speeds_km_per_s": [2.09, 1.09], "at_300_k_w_per_m_k": 0.24, "at_high_temperature_w_per_m_k": 0.25}, "thermodynamics": {"method": "Our harmonic sums over the same r²SCAN+rVV10 modes of our DFT code, at constant volume.", "known_error": "They weren't checked against measurements. They leave out anharmonicity, expansion, the glass transition and the configurational entropy.", "heat_capacity_j_per_g_k": {"100 K": 0.23, "150 K": 0.271, "200 K": 0.292, "250 K": 0.304, "300 K": 0.311, "400 K": 0.318, "500 K": 0.322, "600 K": 0.324}, "vibrational_entropy_at_300_k_j_per_k_and_mole_of_atoms": 42.8, "zero_point_energy_mev_per_atom": 26.5}, "vibrations": {"method": "Our sums over the same harmonic r²SCAN+rVV10 modes and Allen–Feldman diffusivities of our DFT code, with the cells pooled. A participation ratio is 1 where all atoms share a mode's energy equally.", "known_error": "They weren't checked against measurements. In four cells of various glasses, VASP's wavenumbers agreed within about 5 cm⁻¹ (root mean square). So small a cell describes the lowest band poorly, and overstates a localised mode's participation ratio.", "columns": ["per cent of the modes", "their mean diffusivity in mm²/s", "per cent of the conductivity at 300 K", "their mean participation ratio at Γ", "per cent of the infrared intensity at Γ, by the Born charges of cells 1, 3, 4 and 5"], "by_wavenumber_per_cm": {"0 to 50": [20.2, 0.258, 53.3, 0.48, 2.0], "50 to 100": [25.2, 0.127, 32.6, 0.42, 7.4], "100 to 150": [16.6, 0.054, 9.1, 0.27, 7.6], "150 to 200": [3.2, 0.008, 0.2, 0.06, 9.6], "200 to 250": [16.7, 0.02, 3.1, 0.14, 39.0], "250 to 300": [13.2, 0.014, 1.6, 0.11, 10.1], "300 to 350": [1.3, 0.001, 0.0, 0.02, 4.7], "350 to 400": [2.3, 0.003, 0.0, 0.02, 9.4], "400 to 450": [0.6, 0.001, 0.0, 0.02, 3.8], "450 to 500": [0.5, 0.004, 0.0, 0.02, 5.2], "500 to 550": [0.2, 0.001, 0.0, 0.02, 1.2]}}, "dielectric_response": {"method": "Perturbation theory in r²SCAN+rVV10 by our DFT code, on one shifted k-point, with the ions' part from the harmonic modes at Γ. One soft mode can dominate that part in a cell, so these are medians over cells 1, 3, 4 and 5.", "known_error": "These weren't checked against measurements, and defect levels in a quenched cell's gap can inflate them. In 99 chalcogenide cells the electronic constant was a median 6% above that of a method in VASP, and the static one 9%. In cell 5, the program warned that the k-points may be too few for this response.", "electronic_dielectric_constant": 7.7, "static_dielectric_constant": 11.8, "mean_born_charges_e": {"As": 1.71, "P": 1.72, "Se": -0.45}}, "run_times": ["r²SCAN+rVV10 relaxation, perturbation theory with a field and Allen–Feldman sums in our DFT code, 4 runs (97 to 104 atoms): 934 to 1,352 s each on 16 vCPUs (AMD EPYC).", "r²SCAN+rVV10 relaxation, perturbation theory and Allen–Feldman sums in our DFT code, 2 runs (97 atoms): 778 to 813 s each on 16 vCPUs (AMD EPYC)."]}